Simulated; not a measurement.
{"material": "Al0.67Sc0.33N with C on 4.17% of the anion sites and O on 4.17% of the anion sites, stress-free", "series": ["Wurtzites with 2 C on anion sites and 2 O on anion sites, in a cell of 48 formula units, stress-free: the host changes", "Al0.67Sc0.33N with n C on anion sites and n O on anion sites, in a cell of 48 formula units, stress-free: the number n changes"], "method": "Plane-wave PAW DFT in our DFT code, with static nuclei, in a neutral periodic cell of 48 formula units, Al32Sc16C2N44O2. Structures were searched with the learned potential PET-MAD, which also proposed the steps, and relaxed on r²SCAN+rVV10's forces at the k-point (¼, ¼, ¼). Values in r²SCAN, PBEsol and LDA are each relaxed again in that functional, on its own lattice, and HSE06's are single points on the r²SCAN+rVV10 structures. Energies, gaps and charges are taken on four k-points that include Γ, after a search for lower electronic states, which also tries spin in the main method, and in the others if the gap is narrow. A gap is between the last filled and the first empty level there, a defect's included. The smooth cutoff is centred at 570 eV, or 510 eV in HSE06. The cell's size and c/a are free, and it keeps its hexagonal shape. The cations are in one fixed quasi-random arrangement. Coordinations are Hoppe's effective ones, with their weighted bond lengths. The dopants' and vacancies' sites aren't searched again in the reversed state, so it can differ in energy. Uniform reversal is a climbing elastic band on which the columns of atoms along c are held in step. The atoms are otherwise free. A barrier is its top over the starting state. That top wasn't tested for a second unstable direction, so a lower way may lie beside it. The polarisation is half the charge that a reversal moves along c, by Berry phases. Those phases, and the images' and the reversed state's energies, are at (¼, ¼, ¼). The steepest slope is the field along c at which the band's own path would run downhill throughout. Nothing is relaxed in a field, so it only estimates the intrinsic coercive field. Real films switch by nuclei and moving walls, at lower fields. The free path holds no atoms, and its barrier depends on the cell's size. It was searched with PET-MAD, on which its way between the saddles rests. The other methods have only the saddle that is highest in the main one.", "known_errors": ["The checks against measurements give mean differences, for r²SCAN+rVV10 unless another method is named. Our marks were set beforehand. A value's is in brackets, and changes between compositions or stresses have to be within 50% of their size, with 80% going the right way.", "The polarisation, against the remanent one of AlScN, AlBN, AlYN, AlGdN, GaScN and ZnMgO films: 7% off on 15 values (mark 10%); the changes are 37% off; 6 of 6 go the right way. This met our marks.", "The steepest slope of a uniform reversal's energy against its polarisation, in stress-free cells, against alloy films' coercive fields: 4.0 times as large on 9 values (mark 50%). This missed our marks. In clamped AlScN it's 6 times. Films switch by nuclei and moving walls.", "That slope's relative changes, against those of coercive fields: the changes are 39% off; 12 of 14 go the right way. This met our marks.", "Barriers have no measured values. Other dopants weren't checked, nor the effects of vacancies.", "VASP's r²SCAN+rVV10 differs by 1% on 6 barriers (of 228 meV per formula unit on average).", "In undoped crystals, on 24 barriers (of 409 meV per formula unit on average), the differences from the RPA are 3% for r²SCAN+rVV10, 4% for r²SCAN, 8% for PBEsol, 4% for LDA and 2% for HSE06.", "The free path is searched twice, the second time harder, and the lower sound one is kept. ", "Our DFT code warns that the Berry phases' mesh is coarse, but 2×2×4 k-points changed 7 polarisations by 0.2% at most.", "Another quasi-random arrangement of the dopants changed 12 uniform barriers by 4% on average, and 19 meV per formula unit at most."], "starting_state": {"r²SCAN+rVV10": {"a_A": 3.275, "c_A": 4.958, "c_over_a": 1.514, "mean_u": 0.3995, "least_and_most_buckling_of_a_column_A": [0.27, 0.6], "volume_per_cation_site_A3": 23.03, "by_element": {"Al": {"coordination": 4.0, "bond_A": 1.909, "bader_charge_e": 2.49}, "Sc": {"coordination": 4.1, "bond_A": 2.084, "bader_charge_e": 1.89}, "N": {"coordination": 3.8, "bond_A": 1.946, "bader_charge_e": -2.29}, "O": {"coordination": 3.6, "bond_A": 1.954, "bader_charge_e": -1.57}, "C": {"coordination": 4.1, "bond_A": 2.003, "bader_charge_e": -2.93}}}, "gap_eV": {"r²SCAN+rVV10": 2.83, "HSE06": 3.67}}, "uniform_reversal": {"by the layered hexagonal structure": {"motion": "Each buckled layer flattens, and buckles the other way.", "barrier_meV_per_formula_unit": {"r²SCAN+rVV10": 88.0, "r²SCAN": 97.0, "PBEsol": 56.9, "LDA": 50.6, "HSE06": 86.5}, "polarisation_uC_per_cm2": {"r²SCAN+rVV10": 103.7, "r²SCAN": 104.9, "PBEsol": 100.8, "LDA": 100.5}, "steepest_slope_as_a_field_there_and_back_MV_per_cm": {"r²SCAN+rVV10": [12.8, 9.2], "r²SCAN": [13.8, 10.2], "PBEsol": [9.3, 5.8], "LDA": [8.7, 5.1]}, "reversed_state's_energy_meV_per_formula_unit": {"r²SCAN+rVV10": 22.5, "r²SCAN": 22.5, "PBEsol": 20.3, "LDA": 20.5}, "r²SCAN+rVV10": {"anions'_mean_travel_against_the_cations_A": 0.989, "effective_charge_of_an_anion_over_that_travel_e": -3.02, "images": {"charge_switched_uC_per_cm2": [0.0, 7.3, 16.7, 29.2, 46.6, 65.8, 85.7, 126.2, 153.7, 174.1, 188.9, 199.5, 207.5], "energy_meV_per_formula_unit": [0.0, 5.6, 21.2, 44.0, 68.8, 83.6, 87.4, 85.4, 77.0, 58.9, 40.0, 27.2, 22.5], "largest_force_left_eV_per_A": 0.04}}, "top": {"r²SCAN+rVV10": {"a_A": 3.415, "c_A": 4.357, "c_over_a": 1.276, "mean_u": 0.4835, "least_and_most_buckling_of_a_column_A": [0.05, 0.09], "volume_per_cation_site_A3": 22.0, "by_element": {"Al": {"coordination": 4.3, "bond_A": 1.963, "bader_charge_e": 2.5}, "Sc": {"coordination": 4.8, "bond_A": 2.11, "bader_charge_e": 1.89}, "N": {"coordination": 4.4, "bond_A": 2.002, "bader_charge_e": -2.31}, "O": {"coordination": 3.6, "bond_A": 2.006, "bader_charge_e": -1.54}, "C": {"coordination": 4.8, "bond_A": 2.023, "bader_charge_e": -2.86}}}, "gap_eV": {"r²SCAN+rVV10": 1.54, "HSE06": 2.38}}}}, "lowest_free_path_found": {"search": "PET-MAD relaxed 10 paths, towards 1 reversed state. The one that was kept, by its r²SCAN+rVV10 top, began as the route by the layered hexagonal structure, taken by single columns. It has 17 high summits in PET-MAD, of which r²SCAN+rVV10 refined 3.", "barrier_meV_per_formula_unit": {"r²SCAN+rVV10": 66.5, "r²SCAN": 65.0, "PBEsol": 61.8, "HSE06": 64.3}, "r²SCAN+rVV10": {"barrier_eV_per_cell": 3.19, "barrier_over_the_lowest_uniform_one": 0.76, "columns_at_the_top": {"under a fifth of the way": 8, "on their way": 2, "over four fifths of the way": 14}}, "top": {"r²SCAN+rVV10": {"a_A": 3.301, "c_A": 4.915, "c_over_a": 1.489, "mean_u": 0.5228, "least_and_most_buckling_of_a_column_A": [-0.58, 0.57], "volume_per_cation_site_A3": 23.19, "by_element": {"Al": {"coordination": 3.9, "bond_A": 1.905, "bader_charge_e": 2.49}, "Sc": {"coordination": 4.1, "bond_A": 2.093, "bader_charge_e": 1.89}, "N": {"coordination": 3.7, "bond_A": 1.943, "bader_charge_e": -2.3}, "O": {"coordination": 3.6, "bond_A": 1.955, "bader_charge_e": -1.58}, "C": {"coordination": 3.8, "bond_A": 1.985, "bader_charge_e": -2.82}}}, "gap_eV": {"r²SCAN+rVV10": 2.41, "HSE06": 3.23}}}, "changes": {"from": "AlN with Sc on 33.3% of the cation sites, stress-free", "the barrier to uniform reversal by the layered hexagonal structure, in meV per formula unit": {"r²SCAN+rVV10": 6.2, "r²SCAN": 5.8, "PBEsol": 4.2, "LDA": 4.6, "HSE06": 6.2, "methods_agree_on_the_sign": "yes"}, "the barrier on the lowest free path found, in meV per formula unit": {"r²SCAN+rVV10": 6.5, "r²SCAN": 6.9, "PBEsol": 4.9, "HSE06": 7.4, "methods_agree_on_the_sign": "yes among these, but there is no value in LDA"}, "the polarisation that reverses by the layered hexagonal structure, in μC/cm²": {"r²SCAN+rVV10": -6.8, "r²SCAN": -6.4, "PBEsol": -7.6, "LDA": -8.1, "methods_agree_on_the_sign": "yes"}}, "r²SCAN+rVV10_structure_at_the_top_by_the_layered_hexagonal_structure": {"cell_A": [[10.245, 0.0, 0.0], [0.0, 11.829, 0.0], [0.0, 0.0, 8.713]], "fractional_positions": {"Al": "0.9958 0.0128 0.9798; 0.1626 0.2476 0.9799; 0.9980 0.1635 0.2338; 0.9927 0.0087 0.4795; 0.1592 0.2502 0.4781; 0.9954 0.1710 0.7247; 0.1608 0.4142 0.7290; 0.9937 0.6725 0.2519; 0.1582 0.9251 0.2121; 0.9930 0.4960 0.4870; 0.9928 0.6677 0.7059; 0.1567 0.9238 0.7471; 0.3302 0.1653 0.2338; 0.5035 0.4109 0.2360; 0.5066 0.2462 0.4778; 0.3375 0.4956 0.9817; 0.5062 0.7450 0.9718; 0.5065 0.9167 0.2364; 0.5108 0.7498 0.4873; 0.5075 0.9115 0.7225; 0.8341 0.2470 0.9787; 0.6703 0.1610 0.2367; 0.6721 0.9990 0.4833; 0.8321 0.2474 0.4804; 0.6736 0.1638 0.7239; 0.8328 0.4129 0.7279; 0.6646 0.4973 0.9781; 0.8376 0.9211 0.2377; 0.6725 0.4975 0.4821; 0.8287 0.7549 0.4842; 0.6741 0.6643 0.7279; 0.8387 0.9219 0.7208", "Sc": "0.1626 0.4136 0.2243; 0.9965 0.4983 0.9638; 0.1606 0.7540 0.9791; 0.1597 0.7601 0.4783; 0.3379 0.9968 0.9815; 0.5035 0.2501 0.9848; 0.3362 0.9981 0.4738; 0.3282 0.1679 0.7236; 0.5074 0.4144 0.7247; 0.3387 0.6719 0.2276; 0.3326 0.4939 0.4761; 0.3340 0.6678 0.7286; 0.6710 0.9990 0.9757; 0.8307 0.4111 0.2284; 0.8318 0.7575 0.9727; 0.6706 0.6652 0.2305", "N": "0.9963 0.0036 0.2260; 0.1613 0.2370 0.2223; 0.9965 0.1678 0.4720; 0.1536 0.4106 0.4699; 0.0002 0.0069 0.7143; 0.1517 0.2540 0.7169; 0.9981 0.1714 0.9681; 0.1762 0.4097 0.9702; 0.9951 0.5166 0.2226; 0.1502 0.7602 0.2234; 0.9867 0.6663 0.4741; 0.1493 0.7621 0.7213; 0.1493 0.9274 0.9723; 0.5032 0.2453 0.2320; 0.3315 0.1784 0.4696; 0.5141 0.4096 0.4692; 0.3285 0.9845 0.7182; 0.5134 0.2401 0.7141; 0.3235 0.1721 0.9719; 0.5018 0.4241 0.9745; 0.3443 0.4936 0.2204; 0.5078 0.7601 0.2192; 0.3412 0.6768 0.4731; 0.5174 0.9100 0.4821; 0.3247 0.4927 0.7221; 0.5155 0.7483 0.7201; 0.3395 0.6628 0.9725; 0.5067 0.9015 0.9578; 0.6710 0.9973 0.2303; 0.8342 0.2350 0.2237; 0.6702 0.1623 0.4707; 0.8306 0.4108 0.4742; 0.6729 0.0004 0.7137; 0.8321 0.2480 0.7163; 0.6785 0.1692 0.9706; 0.8202 0.4072 0.9674; 0.6573 0.4930 0.2226; 0.8432 0.7614 0.2260; 0.6716 0.6646 0.4777; 0.8373 0.9188 0.4759; 0.6794 0.5047 0.7178; 0.8335 0.7557 0.7152; 0.6634 0.6585 0.9645; 0.8484 0.9264 0.9643", "O": "0.1458 0.9308 0.4669; 0.9954 0.6697 0.9643", "C": "0.9973 0.5028 0.7177; 0.3347 0.9947 0.2256"}}, "notes_on_the_results": {"doubts": ["In LDA no saddle was found near the free path's top, so it has no value there."]}, "run_times": ["one route's r²SCAN+rVV10 relaxations and elastic bands in our DFT code, with starts and steps from PET-MAD (96 atoms): 810 s on 8 vCPUs (AMD EPYC 9755).", "a search for paths with PET-MAD, and its r²SCAN+rVV10 saddles in our DFT code, 2 runs (96 atoms): 2,701 to 7,056 s each on 16 vCPUs (AMD EPYC 9755).", "r²SCAN+rVV10 single points in our DFT code, with a search for lower electronic states and Bader charges (96 atoms): 669 s on 8 vCPUs (AMD EPYC 9755).", "the phases, bands and saddle relaxed again in r²SCAN, in our DFT code, with steps from PET-MAD (96 atoms): 507 s on 8 vCPUs (AMD EPYC 9755).", "r²SCAN single points in our DFT code, with a search for lower electronic states (96 atoms): 391 s on 8 vCPUs (AMD EPYC 9755).", "the phases, bands and saddle relaxed again in PBEsol, in our DFT code, with steps from PET-MAD (96 atoms): 434 s on 8 vCPUs (AMD EPYC 9755).", "PBEsol single points in our DFT code, with a search for lower electronic states (96 atoms): 80 s on 8 vCPUs (AMD EPYC 9755).", "the phases, bands and saddle relaxed again in LDA, in our DFT code, with steps from PET-MAD (96 atoms): 520 s on 8 vCPUs (AMD EPYC 9755).", "LDA single points in our DFT code, with a search for lower electronic states (96 atoms): 71 s on 8 vCPUs (AMD EPYC 9755).", "HSE06 single points in our DFT code, with a search for lower electronic states (96 atoms): 41 s on one H100.", "r²SCAN+rVV10 single points in our DFT code, with a search for lower electronic states and Berry phases (96 atoms): 418 s on 8 vCPUs (AMD EPYC 9755).", "r²SCAN single points in our DFT code, with a search for lower electronic states and Berry phases (96 atoms): 416 s on 8 vCPUs (AMD EPYC 9755).", "PBEsol single points in our DFT code, with a search for lower electronic states and Berry phases (96 atoms): 106 s on 8 vCPUs (AMD EPYC 9755).", "LDA single points in our DFT code, with a search for lower electronic states and Berry phases (96 atoms): 123 s on 8 vCPUs (AMD EPYC 9755)."]}